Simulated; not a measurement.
{"material": "amorphous Y₉₄Si₆ oxide", "family": "amorphous high-κ oxides", "design": {"base": "Y", "second": "Si", "second_percent": 6, "third": null, "third_percent": 0, "fourth": null, "fourth_percent": 0, "nitrogen": 0}, "nominal_atomic_percent": {"O": 60.47, "Si": 2.37, "Y": 37.15}, "method": "One cell of this glass, which learned potentials quenched from the melt and DFT then relaxed. One cell's values scatter about the glass's. Springs kept the hot anions from pairing. So fast a quench leaves more disorder than a real glass has, and the composition may really crystallise or unmix. VASP then calculated the cells in r²SCAN+rVV10 at one k-point, without spin. A cell counts as relaxed if no force is over 0.15 eV/Å. A learned potential proposes how the ions follow a strain or a field, and directions in which it slides are pinned. That can leave one cell's modulus a fifth too high. The moduli are Voigt's averages, an upper bound. Neighbours are counted within 1.32 times the cation's usual distance to its three nearest anions, and their means are over the cations. The mean bond length averages each kind of bond's median. The formation energy is from the elements' crystals and molecules, whose runs had their own cutoff and k-meshes, with no correction. The electrons' responses are plain r²SCAN's. The spectrum is of independent electrons on a finer mesh, with the empty bands raised by HSE06's shift. Tauc's line is fitted where α is 30,000 to 200,000 per cm, and no gap is given where it ends well below the cells' lowest transitions. The index is at 633 nm, from ε∞ in a finite field, with that spectrum's dispersion.", "check_against_measurements": {"summary": "Against measurements on dense films and bulk glasses of oxides and oxynitrides, this method's mean error, and its root-mean-square error in a change, were: density 1% low and 5% (45 cases); Young's modulus 18% low and 21% (29 cases); index 1% high and 3% (34 cases); dielectric constant κ 3% low and 37% (76 cases); Tauc gap 13% low and 23% (31 cases, and 1 with no value). Over amorphous materials of all sorts, they were 1% high and 2% for 50 bond lengths, and 1% high and 13% for 53 coordination numbers. No formation energy or thermal conductivity was compared.", "properties": {"density": {"bar": "met", "least_change_taken_as_resolved": "12%"}, "Young's modulus": {"bar": "missed, with an error in a change of 21% (23% among films), against a bar of 11% and 64% for predicting no change", "least_change_taken_as_resolved": "26%"}, "refractive index": {"bar": "missed, with an error in a change of 4.1% among films, against a bar of 3.5% and 19% for predicting no change", "least_change_taken_as_resolved": "7%"}, "dielectric constant κ": {"bar": "missed, with an error in a change of 37% (45% among films), against a bar of 15% and 90% for predicting no change", "least_change_taken_as_resolved": "57%"}, "Tauc gap": {"bar": "missed, with an error in a change of 23%, against a bar of 9% and 39% for predicting no change", "least_change_taken_as_resolved": "26%"}, "mean bond length": {"bar": "missed, with an error in a change of 2.7% among films, against a bar of 2% and 22% for predicting no change", "least_change_taken_as_resolved": "4%"}, "mean coordination number": {"bar": "missed, with an error in a change of 13% (15% among films), against a bar of 10% and 69% for predicting no change", "least_change_taken_as_resolved": "17%"}}}, "atoms_in_the_cell": {"O": 60, "Si": 3, "Y": 36}, "density_g_per_cm3": 5.017, "youngs_modulus_gpa": 112.008, "mean_coordination": 6.026, "mean_bond_length_angstrom": 2.248, "formation_energy_ev_per_atom": -3.769, "bulk_modulus_gpa": 103.016, "shear_modulus_gpa": 42.466, "failures": [], "structure_from_the_learned_potential": {"cubic_cell_side_angstrom": 11.206, "positions_angstrom": {"O": [[7.663, 10.198, 5.206], [2.646, 8.344, 4.269], [2.907, 6.289, 10.502], [8.009, 7.221, 2.699], [9.349, 9.57, 7.568], [10.483, 1.937, 2.758], [4.009, 6.266, 4.602], [10.89, 7.248, 1.778], [5.009, 4.077, 2.482], [9.2, 4.14, 7.086], [4.398, 1.887, 5.327], [8.068, 4.408, 3.291], [0.211, 6.797, 4.358], [8.7, 7.17, 10.744], [2.173, 1.673, 2.533], [5.681, 6.675, 0.041], [10.667, 9.58, 10.614], [7.987, 9.847, 10.727], [0.737, 3.718, 9.316], [6.66, 7.566, 5.65], [3.163, 0.723, 10.794], [10.488, 4.129, 4.856], [7.812, 1.609, 3.534], [5.269, 9.499, 10.968], [6.212, 4.143, 5.752], [10.097, 1.365, 5.5], [9.065, 6.14, 5.525], [9.276, 2.999, 9.946], [7.721, 10.013, 2.438], [6.072, 9.559, 8.086], [10.619, 10.143, 2.123], [6.445, 1.002, 9.057], [0.109, 6.37, 10.06], [0.756, 9.136, 7.922], [2.642, 9.042, 9.819], [2.666, 7.362, 7.503], [6.551, 4.204, 8.607], [2.25, 3.746, 0.55], [4.771, 10.098, 4.782], [4.926, 3.172, 10.676], [2.409, 9.511, 1.689], [7.666, 4.393, 0.51], [7.04, 1.563, 6.299], [3.939, 1.36, 8.125], [4.907, 7.848, 2.621], [10.434, 9.536, 4.907], [3.337, 9.854, 7.525], [0.32, 1.082, 10.758], [7.896, 1.33, 0.527], [1.579, 0.163, 4.819], [2.173, 4.047, 4.872], [0.227, 5.619, 6.966], [2.69, 6.697, 2.207], [5.549, 6.817, 8.25], [8.453, 7.166, 8.076], [5.002, 0.635, 2.359], [9.556, 0.723, 8.317], [1.2, 1.363, 7.494], [10.558, 4.438, 1.298], [3.423, 4.201, 8.324]], "Si": [[3.582, 7.319, 3.42], [10.147, 5.095, 6.134], [2.286, 8.798, 8.23]], "Y": [[5.489, 2.689, 7.373], [6.545, 5.614, 1.875], [2.502, 2.4, 9.399], [8.651, 2.88, 1.911], [0.616, 8.666, 3.265], [9.484, 0.303, 10.421], [4.356, 4.016, 4.504], [1.834, 6.148, 5.443], [9.417, 11.171, 3.675], [9.52, 5.103, 10.603], [6.542, 10.897, 0.918], [0.628, 2.483, 1.107], [7.068, 2.772, 10.209], [8.838, 8.329, 5.969], [3.865, 7.962, 0.444], [8.286, 3.04, 5.139], [10.514, 2.628, 8.163], [6.605, 8.675, 3.771], [6.088, 0.635, 4.472], [3.145, 10.884, 3.206], [4.805, 5.212, 9.736], [1.275, 5.801, 0.788], [9.224, 8.657, 1.121], [7.142, 5.738, 7.067], [10.984, 10.871, 6.697], [10.189, 8.11, 9.12], [1.682, 5.559, 8.743], [4.9, 8.307, 6.721], [1.402, 10.433, 11.197], [6.863, 8.055, 9.76], [4.591, 10.846, 9.331], [3.008, 0.538, 6.395], [3.968, 2.507, 1.288], [9.788, 5.858, 3.21], [0.744, 2.298, 4.421], [7.645, 11.057, 7.512]]}}, "structure_relaxed_by_dft": {"cubic_cell_side_angstrom": 11.2, "positions_angstrom": {"O": [[7.673, 10.202, 5.192], [2.645, 8.34, 4.28], [2.909, 6.281, 10.5], [8.016, 7.231, 2.695], [9.34, 9.56, 7.557], [10.48, 1.943, 2.762], [4.017, 6.265, 4.618], [10.895, 7.265, 1.778], [5.014, 4.069, 2.48], [9.188, 4.14, 7.092], [4.376, 1.879, 5.303], [8.062, 4.418, 3.294], [0.193, 6.817, 4.375], [8.701, 7.168, 10.742], [2.173, 1.672, 2.532], [5.68, 6.664, 0.041], [10.667, 9.588, 10.604], [7.99, 9.85, 10.698], [0.731, 3.721, 9.305], [6.661, 7.57, 5.645], [3.177, 0.717, 10.803], [10.489, 4.128, 4.861], [7.804, 1.622, 3.536], [5.277, 9.474, 10.951], [6.199, 4.132, 5.748], [10.077, 1.373, 5.506], [9.048, 6.133, 5.522], [9.286, 2.971, 9.956], [7.713, 10.019, 2.42], [6.061, 9.547, 8.067], [10.628, 10.165, 2.102], [6.448, 0.97, 9.097], [0.111, 6.373, 10.063], [0.747, 9.121, 7.909], [2.63, 9.035, 9.819], [2.664, 7.349, 7.502], [6.554, 4.197, 8.602], [2.252, 3.735, 0.53], [4.781, 10.077, 4.777], [4.931, 3.163, 10.669], [2.419, 9.498, 1.702], [7.669, 4.394, 0.505], [7.018, 1.557, 6.307], [3.94, 1.347, 8.12], [4.908, 7.841, 2.625], [10.418, 9.536, 4.889], [3.328, 9.844, 7.514], [0.346, 1.094, 10.729], [7.903, 1.331, 0.543], [1.56, 0.149, 4.814], [2.162, 4.057, 4.867], [0.223, 5.636, 6.969], [2.688, 6.676, 2.221], [5.54, 6.806, 8.247], [8.453, 7.15, 8.076], [5.005, 0.626, 2.352], [9.553, 0.714, 8.308], [1.195, 1.36, 7.481], [10.562, 4.451, 1.298], [3.424, 4.187, 8.321]], "Si": [[3.582, 7.31, 3.427], [10.138, 5.097, 6.138], [2.28, 8.788, 8.226]], "Y": [[5.465, 2.699, 7.372], [6.545, 5.611, 1.882], [2.49, 2.386, 9.403], [8.653, 2.888, 1.915], [0.62, 8.682, 3.268], [9.488, 0.323, 10.419], [4.346, 4.014, 4.499], [1.829, 6.164, 5.447], [9.41, 11.172, 3.667], [9.514, 5.098, 10.578], [6.535, 10.897, 0.891], [0.626, 2.49, 1.103], [7.068, 2.769, 10.205], [8.84, 8.319, 5.955], [3.866, 7.954, 0.446], [8.276, 3.039, 5.148], [10.511, 2.62, 8.148], [6.605, 8.682, 3.764], [6.088, 0.635, 4.468], [3.155, 10.879, 3.212], [4.81, 5.207, 9.737], [1.265, 5.804, 0.787], [9.223, 8.664, 1.119], [7.135, 5.735, 7.056], [10.972, 10.859, 6.688], [10.182, 8.111, 9.117], [1.688, 5.555, 8.743], [4.886, 8.291, 6.706], [1.398, 10.427, 0.015], [6.858, 8.049, 9.747], [4.585, 10.827, 9.324], [2.997, 0.536, 6.392], [3.966, 2.495, 1.287], [9.783, 5.869, 3.208], [0.74, 2.297, 4.427], [7.633, 11.041, 7.516]]}}, "run_times": ["melt and quench on the learned potential PET-MAD-S 1.6 (with VASP's single points, to correct its pressure), 6 runs (99 to 101 atoms): 7,569 to 15,747 s each on 4 vCPUs (AMD EPYC).", "r²SCAN+rVV10 relaxation in VASP, 6 runs (99 to 101 atoms): 358 to 2,128 s each on 16 vCPUs (AMD EPYC, Intel Xeon).", "r²SCAN response to a field in VASP, 4 runs (99 to 101 atoms): 1,341 to 5,325 s each on 16 vCPUs (AMD EPYC, Intel Xeon).", "r²SCAN+rVV10 force constants in VASP, 4 runs (99 to 101 atoms): 892 to 1,316 s each on 16 vCPUs (AMD EPYC).", "r²SCAN+rVV10 elastic constants in VASP, 6 runs (99 to 101 atoms): 1,016 to 1,541 s each on 16 vCPUs (AMD EPYC, Intel Xeon).", "HSE06 levels in VASP, 4 runs (99 to 101 atoms): 350 to 491 s each on 16 vCPUs (AMD EPYC, Intel Xeon).", "r²SCAN optical spectrum in VASP, 4 runs (99 to 101 atoms): 808 to 1,700 s each on 16 vCPUs (AMD EPYC)."]}